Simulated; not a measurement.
{"formula": "CdS", "space_group": "F-43m", "property": "sound speeds, the Debye temperature, and rough estimates of the thermal conductivity", "method": {"name": "Christoffel's equation for sound, starting from the crystal as relaxed in PBEsol", "program": "dft", "run_in": "PBEsol", "by_quantity": ["Debye temperature, longitudinal speed of sound, transverse speed of sound: PBEsol, from the elastic constants"], "in_general": "The elastic constants, from strained cells in the ground state's own method, give the speeds and the Debye temperature. Cahill's model gives the conductivity of a glass, and Slack's formula a rough one for the crystal, with no scattering calculated and the anharmonicity guessed from Poisson's ratio. In our test on 51 measured crystals, with r²SCAN's elastic constants, Slack's was typically off by a factor of 2.6, either way. The ground state's own program gives the stresses. Our own scripts fit the elastic constants to them, and apply the published formulas."}, "values": {"longitudinal_sound_speed_of_a_polycrystal_in_km/s": 4.18, "shear_sound_speed_of_a_polycrystal_in_km/s": 1.91, "Debye_mean_of_the_sound_speeds_in_km/s": 2.12, "highest_sound_speed_in_any_direction_in_km/s": 4.46, "lowest_sound_speed_in_any_direction_in_km/s": 1.41, "acoustic_impedance_of_a_polycrystal_in_MRayl": 20.3, "Debye_temperature_from_the_elastic_constants_in_K": 217, "least_lattice_thermal_conductivity_at_300_K_by_Cahill's_model_in_W/(m_K)": 0.5, "lattice_thermal_conductivity_at_300_K_by_Slack's_formula_in_W/(m_K)": 2.5}, "structure": {"cell": {"a": 5.824}, "sites": [["Cd", "4a", 0, 0, 0], ["S", "4c", 0.25, 0.25, 0.25]], "relaxed_in": "PBEsol", "starting_structure": "a measured one from the Crystallography Open Database"}, "notes_on_the_results": {"notes": ["Sound, from the elastic constants by the DFT code's PBEsol: in a polycrystal 4.18 km/s lengthwise and 1.91 in shear, from a bulk modulus of 61.4 GPa, a shear modulus of 17.6 GPa and a density of 4.86 g/cm³. Its acoustic impedance is 20.3 MRayl.", "The three waves' speeds in km/s are 3.91, 2.33 and 2.33 along a. Over all directions they range from 1.41 to 4.46.", "Debye temperature: 217 K, from a mean speed of 2.12 km/s, which is over the single crystal's directions and weights the slowest waves most.", "Cahill's model gives 0.50 W/(m K) at 300 K for the conductivity that its lattice would have as a glass, which is roughly the least that it could have.", "Slack's formula gives 2.5 W/(m K) at 300 K, for 2 atoms in the primitive cell and a Grüneisen parameter of 2.30, which is only guessed from Poisson's ratio, 0.37. No scattering of phonons was calculated."]}, "run_times": {"this_calculation": ["PBEsol relaxation in a fixed cell for the elastic constants, 2 runs (2 atoms, 7×7×7 k-mesh, 3 steps): 9 to 10 s each on 4 vCPUs (Intel Xeon)."]}}